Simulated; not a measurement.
{"series": "Loss of NCO from As(NCO)Z2 as a radical, in the gas", "what_changes": "the ligand Z, which stays", "about": "These values are gathered from the members' own records, and the series may have further members that aren't given here. A pair of members is compared in the methods that have both. The methods disagree on it if two put it in opposite orders, each by more than any stated margin, and it's otherwise too close to tell if one is within that margin. Signs are counted likewise. A percentage is null where the mean size is within the margin. Agreement between methods doesn't show that they're right.", "quantities": [{"quantity": "the reaction's enthalpy at 298 K, in kJ/mol", "methods_and_checks": ["Single points, in Gaussian bases, on PBE0-D3(BJ) structures, with shared vibrational and spin–orbit terms. CCSD(T) is in a triple-zeta basis, with MP2's correction to quadruple zeta. A member may never have been made. The check that follows covers only the members that are marked as within it. On 36 measured main-group bond enthalpies (nearly all to H, halogens or alkyls, and none of them to Ga or In), ωB97M-V is off by a mean of 10 kJ/mol (3.1%), and passes the marks that were set beforehand."], "members": [{"member": "AsH2(NCO) (Z = H)", "ωB97M-V": 305.7, "PBE0-D3(BJ)": 309.4, "r²SCAN-D4": 297.1, "ωB97M(2)": 315.7, "CCSD(T)": 304.5}, {"member": "AsMe2(NCO) (Z = Me)", "ωB97M-V": 337.2, "PBE0-D3(BJ)": 338.2, "r²SCAN-D4": 327.6, "ωB97M(2)": 348.6, "CCSD(T)": 337.4}, {"member": "AsCl2(NCO) (Z = Cl)", "ωB97M-V": 311.5, "PBE0-D3(BJ)": 312.8, "r²SCAN-D4": 304.9, "ωB97M(2)": 322.7, "CCSD(T)": 311.6}, {"member": "As(NCO)3 (Z = NCO, isocyanato)", "ωB97M-V": 313.8, "PBE0-D3(BJ)": 314.3, "r²SCAN-D4": 306.1, "ωB97M(2)": 325.9, "CCSD(T)": 316.1}], "agreement": {"margin": 4.0, "all methods": {"on_each_member's_sign": {"agree": 4, "disagree": 0}, "on_each_pair's_order": {"agree": 4, "disagree": 0, "too_close_to_tell": 2}}, "PBE0-D3(BJ) against ωB97M-V": {"on_each_member's_sign": {"agree": 4, "disagree": 0}, "on_each_pair's_order": {"agree": 4, "disagree": 0, "too_close_to_tell": 2}, "mean_difference": 1.62, "mean_absolute_difference_as_percent_of_the_mean_size": 0.5, "mean_absolute_difference_in_changes_between_members_as_percent_of_their_mean_size": 10.2}, "r²SCAN-D4 against ωB97M-V": {"on_each_member's_sign": {"agree": 4, "disagree": 0}, "on_each_pair's_order": {"agree": 5, "disagree": 0, "too_close_to_tell": 1}, "mean_difference": -8.12, "mean_absolute_difference_as_percent_of_the_mean_size": 2.6, "mean_absolute_difference_in_changes_between_members_as_percent_of_their_mean_size": 10.2}, "ωB97M(2) against ωB97M-V": {"on_each_member's_sign": {"agree": 4, "disagree": 0}, "on_each_pair's_order": {"agree": 5, "disagree": 0, "too_close_to_tell": 1}, "mean_difference": 11.2, "mean_absolute_difference_as_percent_of_the_mean_size": 3.5, "mean_absolute_difference_in_changes_between_members_as_percent_of_their_mean_size": 6.7}, "CCSD(T) against ωB97M-V": {"on_each_member's_sign": {"agree": 4, "disagree": 0}, "on_each_pair's_order": {"agree": 5, "disagree": 0, "too_close_to_tell": 1}, "mean_difference": 0.35, "mean_absolute_difference_as_percent_of_the_mean_size": 0.3, "mean_absolute_difference_in_changes_between_members_as_percent_of_their_mean_size": 11.0}}}, {"quantity": "the length of the bond that breaks, in Å", "methods_and_checks": ["Relaxed in PBE0-D3(BJ), in the DFT code. On 33 measured gas-phase bond lengths, PBE0-D3(BJ) is off by a mean of 0.009 Å (0.5%), and passes the marks that were set beforehand."], "members": [{"member": "AsH2(NCO) (Z = H)", "PBE0-D3(BJ)": 1.851}, {"member": "AsMe2(NCO) (Z = Me)", "PBE0-D3(BJ)": 1.867}, {"member": "AsCl2(NCO) (Z = Cl)", "PBE0-D3(BJ)": 1.831}, {"member": "As(NCO)3 (Z = NCO, isocyanato)", "PBE0-D3(BJ)": 1.84}]}]}